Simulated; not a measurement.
{"material": "amorphous Ta₀.₉Nb₀.₁O₂.₁₄N₀.₂₄ on monolayer WSe₂", "family": "amorphous insulators on monolayer channels", "design": {"channel": "WSe2", "host": "Ta", "guest": "Nb", "share": 0.1, "nitrogen": 0.1}, "what": "one cell of amorphous Ta₀.₉Nb₀.₁O₂.₁₄N₀.₂₄", "formula": "Nb3Ta26N7O62", "method": "Quenched from the melt with the learned potential PET-MAD, which also gave the vibrations, and relaxed with its cell in r²SCAN (our DFT code). The gap with vibrations is from one snapshot, so its difference from the gap at rest is noisy. A gap is at Γ. It passes over one filled level for every 20 anions, and up to as many empty ones that are spread over fewer than ten atoms. The optical permittivity is from r²SCAN in VASP.", "check_against_measurements": {"summary": "This method failed its check, against 20 barriers for holes by photoemission on MoS₂ and WS₂ of one or more layers. A change of insulator was 1.31 eV off (root mean square), where 0.5 was allowed and predicting no change gives 1.28. The values were 1.0 eV off, and the worst, one each of TiO₂ and ZnO, 2.5 eV. Three changes of channel on silica were 0.95 eV off, against 0.57. Six conduction edges by internal photoemission were from 0.4 eV too low to 1.4 eV too high. These figures are from before hydrogen was tethered to the anions in the melt. The channel's gap, which the barrier for electrons subtracts, is unchecked, as are the density, the permittivity and the bonds.", "properties": {}}, "caveats": ["By our own rule, a cell is partly crystallised if its cations' strongest Bragg peak is over half a perfect crystal's. Glassy ones have 0.15 to 0.4 of it, and some lie between.", "The hybrid's gaps of these glasses can miss those of real films by about 2 eV either way. Silica's is 9.9 eV against a measured 8.9 (Afanas'ev and Stesmans, 2000)."], "quench_ps": 13.8, "partly_crystallised": false, "density_g_cm3": 7.159, "optical_permittivity_zz": 4.649, "gap_ev": {"r2scan": 3.358, "hse06": 4.258, "dielectric_dependent_pbe0": 4.726, "dielectric_dependent_pbe0_with_vibrations": 4.578}, "cations": {"Nb": {"anions_around": 5.333, "median_bond_angstrom": 1.931}, "Ta": {"anions_around": 5.692, "median_bond_angstrom": 1.964}}, "largest_force_left_ev_angstrom": 0.032, "structure_from_learned_potential": {"lattice_angstrom": [[11.239, 0.0, 0.0], [0.0, 11.239, 0.0], [0.0, 0.0, 11.239]], "sites_fractional": [["Nb", 0.5914, 0.3981, 0.5566], ["O", 0.967, 0.4658, 0.5842], ["N", 0.5509, 0.4562, 0.1621], ["O", 0.5106, 0.223, 0.3097], ["Ta", 0.7012, 0.5192, 0.2706], ["Ta", 0.2866, 0.4859, 0.5203], ["Ta", 0.9933, 0.0779, 0.4203], ["Ta", 0.4412, 0.3005, 0.171], ["O", 0.3343, 0.459, 0.1456], ["O", 0.2117, 0.9568, 0.696], ["O", 0.7976, 0.3817, 0.2247], ["Ta", 0.1511, 0.8377, 0.8458], ["O", 0.7006, 0.7904, 0.4675], ["O", 0.3442, 0.5621, 0.3614], ["O", 0.1895, 0.1975, 0.5453], ["Ta", 0.6301, 0.0522, 0.0402], ["Ta", 0.0976, 0.7232, 0.1374], ["O", 0.0137, 0.7525, 0.2871], ["Ta", 0.3209, 0.3488, 0.8966], ["O", 0.1278, 0.0336, 0.3378], ["O", 0.6419, 0.9882, 0.2131], ["O", 0.9402, 0.6975, 0.0696], ["O", 0.7741, 0.9149, 0.7046], ["O", 0.1073, 0.1854, 0.7475], ["O", 0.1556, 0.4447, 0.4121], ["Ta", 0.8641, 0.4836, 0.7134], ["O", 0.988, 0.952, 0.1323], ["O", 0.3343, 0.2322, 0.7816], ["Ta", 0.4419, 0.7742, 0.979], ["Ta", 0.7007, 0.7788, 0.6388], ["Nb", 0.8377, 0.6414, 0.9537], ["O", 0.1533, 0.3447, 0.9147], ["O", 0.6792, 0.0566, 0.8812], ["O", 0.2222, 0.843, 0.4478], ["Ta", 0.9001, 0.2739, 0.1518], ["Ta", 0.4992, 0.1243, 0.4511], ["O", 0.1451, 0.7295, 0.9694], ["Ta", 0.4272, 0.6231, 0.7471], ["O", 0.2972, 0.2918, 0.2721], ["N", 0.9423, 0.3343, 0.762], ["Ta", 0.2825, 0.9376, 0.308], ["O", 0.9023, 0.3264, 0.9947], ["O", 0.7803, 0.9358, 0.0344], ["O", 0.9239, 0.1448, 0.2696], ["O", 0.5445, 0.1883, 0.0788], ["O", 0.9716, 0.7687, 0.5245], ["Ta", 0.4332, 0.589, 0.2222], ["O", 0.8201, 0.6134, 0.3429], ["O", 0.057, 0.1634, 0.0546], ["N", 0.1958, 0.8599, 0.1751], ["O", 0.5878, 0.9852, 0.4375], ["O", 0.7697, 0.8205, 0.2432], ["Ta", 0.6088, 0.8576, 0.3203], ["O", 0.6007, 0.2326, 0.5371], ["Ta", 0.0503, 0.3125, 0.6216], ["Ta", 0.1893, 0.4188, 0.2512], ["O", 0.3369, 0.2611, 0.0383], ["N", 0.6288, 0.466, 0.4124], ["O", 0.2028, 0.9767, 0.9418], ["O", 0.4093, 0.3805, 0.5265], ["N", 0.3796, 0.7046, 0.1142], ["O", 0.7308, 0.4032, 0.6479], ["O", 0.7837, 0.6421, 0.6587], ["O", 0.7821, 0.1407, 0.113], ["O", 0.5824, 0.6732, 0.2748], ["Ta", 0.1134, 0.8494, 0.5725], ["O", 0.3539, 0.064, 0.3927], ["Ta", 0.2622, 0.1217, 0.6686], ["Nb", 0.1519, 0.0221, 0.0936], ["O", 0.0477, 0.3478, 0.2042], ["Ta", 0.015, 0.2394, 0.8901], ["N", 0.8772, 0.9557, 0.3758], ["Ta", 0.8424, 0.9902, 0.2005], ["O", 0.9419, 0.5812, 0.8382], ["O", 0.4138, 0.0999, 0.6024], ["O", 0.3397, 0.7758, 0.8438], ["Ta", 0.6036, 0.5012, 0.9772], ["O", 0.5174, 0.9217, 0.0151], ["O", 0.1498, 0.5774, 0.1886], ["O", 0.3319, 0.5114, 0.8312], ["O", 0.289, 0.0619, 0.1733], ["O", 0.3275, 0.6254, 0.6066], ["O", 0.1351, 0.7451, 0.7029], ["N", 0.5306, 0.6431, 0.9147], ["O", 0.5279, 0.5132, 0.6817], ["O", 0.7716, 0.7695, 0.8806], ["O", 0.728, 0.5807, 0.0841], ["Ta", 0.8272, 0.9549, 0.8667], ["O", 0.4994, 0.3839, 0.9265], ["O", 0.5469, 0.7554, 0.6893], ["Ta", 0.8817, 0.7706, 0.3784], ["O", 0.4406, 0.8593, 0.2995], ["O", 0.1889, 0.4152, 0.6384], ["O", 0.9624, 0.2261, 0.5042], ["O", 0.0288, 0.993, 0.5653], ["O", 0.9161, 0.0954, 0.8692], ["O", 0.99, 0.8787, 0.8504], ["O", 0.7379, 0.4962, 0.8753]]}, "structure_after_r2scan": {"lattice_angstrom": [[11.354, -0.056, 0.166], [-0.056, 10.994, 0.072], [0.166, 0.072, 11.29]], "sites_fractional": [["Nb", 0.5924, 0.3942, 0.5589], ["O", 0.9667, 0.4712, 0.5839], ["N", 0.5476, 0.4564, 0.1606], ["O", 0.5029, 0.2219, 0.3079], ["Ta", 0.6991, 0.5169, 0.2685], ["Ta", 0.2898, 0.4856, 0.5228], ["Ta", 0.9965, 0.0795, 0.4162], ["Ta", 0.4361, 0.2977, 0.1687], ["O", 0.3332, 0.4576, 0.147], ["O", 0.2069, 0.9573, 0.6946], ["O", 0.7968, 0.3813, 0.2223], ["Ta", 0.1515, 0.8387, 0.8444], ["O", 0.6998, 0.7882, 0.4679], ["O", 0.3376, 0.5579, 0.3592], ["O", 0.1925, 0.2035, 0.5451], ["Ta", 0.6359, 0.0546, 0.0402], ["Ta", 0.0936, 0.7233, 0.1379], ["O", 0.0105, 0.7447, 0.2897], ["Ta", 0.3194, 0.3497, 0.8981], ["O", 0.1284, 0.0417, 0.3262], ["O", 0.6426, 0.9871, 0.213], ["O", 0.9408, 0.6911, 0.0687], ["O", 0.7769, 0.9187, 0.7049], ["O", 0.1083, 0.1904, 0.7476], ["O", 0.1556, 0.4365, 0.4233], ["Ta", 0.8612, 0.4821, 0.7132], ["O", 0.9892, 0.9456, 0.1315], ["O", 0.3334, 0.2339, 0.7819], ["Ta", 0.4437, 0.7775, 0.9735], ["Ta", 0.7, 0.7837, 0.6387], ["Nb", 0.8399, 0.6382, 0.9542], ["O", 0.1539, 0.3472, 0.916], ["O", 0.6893, 0.0629, 0.8821], ["O", 0.2147, 0.8375, 0.4434], ["Ta", 0.9057, 0.2765, 0.1514], ["Ta", 0.4944, 0.1228, 0.4509], ["O", 0.1468, 0.7299, 0.9704], ["Ta", 0.4291, 0.6277, 0.7431], ["O", 0.2905, 0.2854, 0.2715], ["N", 0.9414, 0.3325, 0.7602], ["Ta", 0.2861, 0.9348, 0.3059], ["O", 0.9112, 0.3381, 0.9964], ["O", 0.7824, 0.9342, 0.0349], ["O", 0.92, 0.1436, 0.2702], ["O", 0.5458, 0.1894, 0.0783], ["O", 0.9677, 0.7634, 0.5276], ["Ta", 0.4321, 0.5889, 0.2198], ["O", 0.815, 0.61, 0.3406], ["O", 0.0536, 0.166, 0.0589], ["N", 0.1935, 0.8602, 0.1757], ["O", 0.5813, 0.9802, 0.4383], ["O", 0.7712, 0.82, 0.2468], ["Ta", 0.6087, 0.8537, 0.3205], ["O", 0.6012, 0.226, 0.5335], ["Ta", 0.0523, 0.3178, 0.6176], ["Ta", 0.1891, 0.4192, 0.2603], ["O", 0.3341, 0.2558, 0.0374], ["N", 0.6267, 0.461, 0.4117], ["O", 0.1969, 0.9809, 0.9441], ["O", 0.4101, 0.3782, 0.5312], ["N", 0.3826, 0.7059, 0.1118], ["O", 0.7313, 0.4003, 0.6448], ["O", 0.7772, 0.6435, 0.6625], ["O", 0.7862, 0.1427, 0.1123], ["O", 0.5811, 0.6721, 0.275], ["Ta", 0.1098, 0.8439, 0.5723], ["O", 0.348, 0.0591, 0.3986], ["Ta", 0.2598, 0.1254, 0.6687], ["Nb", 0.1551, 0.0264, 0.099], ["O", 0.0472, 0.3507, 0.2134], ["Ta", 0.016, 0.2423, 0.8904], ["N", 0.8807, 0.9526, 0.3761], ["Ta", 0.8446, 0.9885, 0.1995], ["O", 0.9402, 0.5819, 0.8326], ["O", 0.4112, 0.0996, 0.6037], ["O", 0.3415, 0.7803, 0.8421], ["Ta", 0.6007, 0.5027, 0.9775], ["O", 0.5243, 0.9236, 0.0119], ["O", 0.1516, 0.5784, 0.1898], ["O", 0.3329, 0.5167, 0.8331], ["O", 0.2976, 0.0583, 0.1712], ["O", 0.3349, 0.6293, 0.6031], ["O", 0.137, 0.7409, 0.7041], ["N", 0.5336, 0.6469, 0.9094], ["O", 0.5293, 0.5143, 0.6811], ["O", 0.7744, 0.7699, 0.8832], ["O", 0.7249, 0.581, 0.0827], ["Ta", 0.8292, 0.9532, 0.8666], ["O", 0.496, 0.3858, 0.9278], ["O", 0.5453, 0.7653, 0.6892], ["Ta", 0.8803, 0.7673, 0.3832], ["O", 0.4397, 0.8568, 0.2982], ["O", 0.1889, 0.4218, 0.6453], ["O", 0.968, 0.2292, 0.5011], ["O", 0.0324, 0.993, 0.5601], ["O", 0.9223, 0.0952, 0.8737], ["O", 0.9916, 0.8771, 0.8472], ["O", 0.7377, 0.4931, 0.8769]]}, "run_times": ["r²SCAN and HSE06 on the channel in our DFT code, 2 runs (3 to 12 atoms): 24 to 45 s each on 16 vCPUs (AMD EPYC, Intel Xeon).", "melt, quench and vibrations of the glass with PET-MAD, 6 runs (98 atoms): 1,876 to 2,404 s each on 4 vCPUs (AMD EPYC).", "r²SCAN relaxation of the glass in our DFT code, 6 runs (98 atoms): 237 to 510 s each on 16 vCPUs (AMD EPYC, Intel Xeon).", "levels of the glass in our DFT code, once with HSE06 and twice with dielectric-dependent PBE0, 6 runs (98 atoms): 251 to 741 s each on 16 vCPUs (AMD EPYC, Intel Xeon).", "melt and quench of the film with PET-MAD, 16 runs (130 atoms): 997 to 2,521 s each on 4 vCPUs (AMD EPYC, Intel Xeon).", "relaxation of the sheet on the film with PET-MAD and D3, 16 runs (166 atoms): 310 to 931 s each on 4 vCPUs (AMD EPYC, Intel Xeon).", "r²SCAN+rVV10 relaxation of the stack in our DFT code, 16 runs (166 atoms): 125 to 437 s each on 16 vCPUs (AMD EPYC, Intel Xeon)."]}